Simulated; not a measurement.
{"formula": "KNaReH9", "space_group": "Pnma", "property": "orbital make-up of the electronic states", "method": {"name": "r²SCAN, with Löwdin's projections of the states", "program": "our DFT code", "known_error": "In our tests on 61 crystals, our DFT code and VASP agreed within 0.05 eV on a centre and 1 point on a share nine times in ten, but another choice of orbitals often changes a share by 10 to 60% of itself, and typically moves a centre by 0.1 eV, or by 0.3 for an early metal's d and 0.7 for a metal's p."}, "notes": ["Our DFT code projects the states on free atoms' orbitals, made orthogonal by Löwdin's method, and our own script averages over energy, so counts and shares are approximate.", "A shell's centre is the mean energy of the middle 80% of its filled states, over all its element's atoms, and its marks are the means around their 10% and 90% points. Its count includes its share of the bonds, so a formally empty shell has one too.", "Energies are from the valence-band top, and states are counted down to −12 eV, or −17 for K 3p. A shell may have gaps between its marks, so its centre is a mean and needn't be a level. Weight in a distant band can pull a mark far out, and the centre too.", "The shares of the highest filled and the lowest empty state are means over any states that are degenerate with them. Those within 0.3 eV can differ, since a flatter band nearby can outweigh that state.", "The rest of the states lies in shells that aren't named, such as most elements' outer s, or in no orbital, as between the atoms. Most metals' empty p shells aren't projected on, so their neighbours' counts and shares take in part of that weight.", "These states are calculated without spin–orbit coupling, which would split Re 5d.", "The remaining notes are on the crystal's structure and ground state.", "The gap in r²SCAN is typically 20 to 30% too narrow, by our tests.", "With spin–orbit coupling a gap in r²SCAN is usually too narrow, so it needn't be nearer the real one than the gap without."], "values": {"filled_shells": {"K 3p": {"electrons_per_atom": 6.0, "centre_eV": -11.1, "lower_mark_eV": -11.2, "upper_mark_eV": -11.0}, "Re 5d": {"electrons_per_atom": 6.1, "centre_eV": -1.16, "lower_mark_eV": -1.9, "upper_mark_eV": -0.1}, "H 1s": {"electrons_per_atom": 1.2, "centre_eV": -1.18, "lower_mark_eV": -4.1, "upper_mark_eV": -0.1}}, "shares_within_0.3_eV_of_the_valence_band_top_percent": {"H 1s": 67, "Re 5d": 31, "the rest": 3}, "shares_within_0.3_eV_of_the_conduction_band_bottom_percent": {"H 1s": 43, "Re 5d": 32, "the rest": 25}, "shares_of_the_highest_filled_state_percent": {"Re 5d": 68, "H 1s": 31}, "shares_of_the_lowest_empty_state_percent": {"H 1s": 46, "Re 5d": 34, "the rest": 21}}, "structure": {"cell": {"a": 9.122, "b": 5.386, "c": 10.078}, "sites": [["K", "4c", 0.0313, 0.25, 0.1734], ["Na", "4c", 0.1337, 0.25, 0.5748], ["Re", "4c", 0.2698, 0.25, 0.8826], ["H", "4c", 0.088, 0.25, 0.8667], ["H", "4c", 0.3383, 0.25, 0.0372], ["H", "4c", 0.3752, 0.25, 0.7484], ["H", "8d", 0.0973, 0.5299, 0.394], ["H", "8d", 0.1909, 0.0212, 0.9737], ["H", "8d", 0.2172, 0.0283, 0.7732]], "relaxed_in": "r²SCAN", "starting_structure": "a calculated one from the Materials Project"}, "ground_state": {"method": "r²SCAN", "program": "our DFT code", "energy_above_hull_meV_per_atom": 0, "magnetic_order": "none"}, "notes_on_the_results": {"notes": ["The highest energy at which K 3p holds most of the states is −11.02 eV, and the next band begins 5.20 eV above that."]}, "run_times": {"this_property": ["Our DFT code, r²SCAN single point with density of states (48 atoms, 45 k-points, 396-point k-mesh for the density of states): 37 s on 16 vCPUs (AMD EPYC)."]}}